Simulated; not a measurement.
{"formula": "Nd7S6Cl9", "space_group": "P2/c", "property": "orbital make-up of the electronic states", "method": {"name": "r²SCAN+rVV10, with Löwdin's projections of the states", "program": "our DFT code", "known_error": "In our tests on 61 crystals, our DFT code and VASP agreed within 0.05 eV on a centre and 1 point on a share nine times in ten, but another choice of orbitals often changes a share by 10 to 60% of itself, and typically moves a centre by 0.1 eV, or by 0.3 for an early metal's d and 0.7 for a metal's p."}, "notes": ["Our DFT code projects the states on free atoms' orbitals, made orthogonal by Löwdin's method, and our own script averages over energy, so counts and shares are approximate.", "A shell's centre is the mean energy of the middle 80% of its filled states, over all its element's atoms, and its marks are the means around their 10% and 90% points. Its count includes its share of the bonds, so a formally empty shell has one too.", "Energies are from the valence-band top, and states are counted down to −17 eV. A shell may have gaps between its marks, so its centre is a mean and needn't be a level. Weight in a distant band can pull a mark far out, and the centre too.", "The shares of the highest filled and the lowest empty state are means over any states that are degenerate with them. Those within 0.3 eV can differ, since a flatter band nearby can outweigh that state.", "The rest of the states lies in shells that aren't named, such as most elements' outer s, or in no orbital, as between the atoms. Most metals' empty p shells aren't projected on, so their neighbours' counts and shares take in part of that weight.", "The d shell of Nd is wide enough to take in part of the neighbours' states, so its weight in the filled states can be too high.", "The remaining notes are on the crystal's structure and ground state.", "Nd is calculated as trivalent, with its 4f electrons held in the core, so their moment and levels are left out. Its PAW file is pslibrary's, regenerated with an added f projector that was set by agreement with VASP.", "The gap in r²SCAN+rVV10 is usually too narrow, but the 4f levels that are left out, above all Pr's and Tb's, can really lie inside a wide gap, and make the real one narrower still."], "values": {"filled_shells": {"Nd 5d": {"electrons_per_atom": 1.7, "centre_eV": null, "lower_mark_eV": null, "upper_mark_eV": -1.1}, "S 3p": {"electrons_per_atom": 4.7, "centre_eV": -1.68, "lower_mark_eV": -3.1, "upper_mark_eV": -0.5}, "Cl 3p": {"electrons_per_atom": 5.4, "centre_eV": -3.4, "lower_mark_eV": -4.9, "upper_mark_eV": -1.8}}, "shares_within_0.3_eV_of_the_valence_band_top_percent": {"S 3p": 82, "Nd 5d": 10, "Cl 3p": 4, "the rest": 3}, "shares_within_0.3_eV_of_the_conduction_band_bottom_percent": {"Nd 5d": 87, "Cl 3p": 3, "S 3p": 2, "the rest": 8}, "shares_of_the_highest_filled_state_percent": {"S 3p": 85, "Nd 5d": 11, "Cl 3p": 2, "the rest": 2}, "shares_of_the_lowest_empty_state_percent": {"Nd 5d": 87, "Cl 3p": 3, "S 3p": 2, "the rest": 8}}, "structure": {"cell": {"a": 24.327, "b": 6.672, "c": 6.964, "beta": 97.73}, "sites": [["Nd", "2e", 0, 0.2134, 0.25], ["Nd", "4g", 0.1434, 0.1959, 0.8785], ["Nd", "4g", 0.2849, 0.1961, 0.3632], ["Nd", "4g", 0.4231, 0.2186, 0.0082], ["S", "4g", 0.0715, 0.0384, 0.5752], ["S", "4g", 0.2175, 0.0556, 0.6191], ["S", "4g", 0.361, 0.0551, 0.6883], ["Cl", "2f", 0.5, 0.944, 0.25], ["Cl", "4g", 0.0598, 0.4561, 0.9424], ["Cl", "4g", 0.1895, 0.4336, 0.2318], ["Cl", "4g", 0.3207, 0.4185, 0.0345], ["Cl", "4g", 0.4442, 0.3851, 0.3864]], "relaxed_in": "r²SCAN+rVV10", "starting_structure": "a measured one from the Crystallography Open Database"}, "ground_state": {"method": "r²SCAN+rVV10", "program": "our DFT code", "energy_above_hull_meV_per_atom": 27, "magnetic_order_without_4f_moments": "none"}, "notes_on_the_results": {"notes": ["Part of Nd 5d lies far down, among the s bands, which pull its lower mark down to −12.3 eV, and can pull its centre too, which comes out at −3.75 eV, so neither is given as a value."]}, "run_times": {"this_property": ["Our DFT code, r²SCAN+rVV10 single point with density of states (44 atoms, 48 k-points, 216-point k-mesh for the density of states): 4.5 min on 16 vCPUs (AMD EPYC)."]}}